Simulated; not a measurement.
{"formula": "Ba3O2", "space_group": "I4_1md", "property": "Bader charges", "method": {"name": "r²SCAN+rVV10, with Bader's analysis of the density", "program": "our DFT code", "known_error": "In our tests on over 100 crystals, our DFT code's and VASP's mean charges of an element differed by 0.01 e in the median, and by about 0.3 e at most, in perchlorates, where our DFT code's match a calculation with all the electrons."}, "notes": ["A Bader charge is not an oxidation state: in a salt it's usually smaller, and in an alloy it also counts how the atoms share the space.", "Our own script averages the atoms' charges, and gives any maximum of the density on a bond between two like atoms of a non-metal or metalloid to those atoms.", "Electrons between the atoms, as in an electride, count as an atom's unless the density has a maximum there."], "caution": "Some of these results are doubtful; see the notes after them.", "values": {"mean_charges_e": {"Ba": null, "O": -1.47}, "mean_basin_volumes_Å3": {"Ba": 40.9, "O": 20.8}, "electrons_outside_the_atoms_per_formula_unit": null}, "structure": {"cell": {"a": 7.757, "c": 12.101}, "sites": [["Ba", "4a", 0, 0, 0], ["Ba", "8b", 0, 0.2367, 0.6918], ["O", "8b", 0, 0.2856, 0.9001]], "relaxed_in": "r²SCAN+rVV10", "starting_structure": "a calculated one from the Alexandria database"}, "ground_state": {"method": "r²SCAN+rVV10", "program": "our DFT code", "energy_above_hull_meV_per_atom": 85, "magnetic_order": "none"}, "notes_on_the_results": {"notes": ["The density has maxima away from the nuclei, whose 0.51 electrons per formula unit belong to no atom.", "Some are so faint that a small change of the density could remove them. Ba has +1.15 e with them and about +0.98 without, so its charge is not settled.", "The basins leave out 10% of the cell, where the density is under 0.001 electrons per bohr³ or belongs to no atom.", "The remaining notes are on the crystal's structure and ground state.", "The ground state's bands, in r²SCAN+rVV10, touch or overlap only slightly, and that functional can close a real gap."]}, "run_times": {"this_property": ["Our DFT code, r²SCAN+rVV10 single point with Bader charges (10 atoms, 245 k-points): 45 s on 4 vCPUs (AMD EPYC)."]}}